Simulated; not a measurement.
{"formula": "Zr2O", "space_group": "P312", "property": "optical response and colour of a metal", "method": {"name": "r²SCAN", "program": "dft", "known_error": "In our tests on 21 metals, its reflectance near 633 nm missed the measured one by 4 percentage points in the median, but by 19 to 28 in copper, TiN and AuAl₂, and in an earlier test by 38 in VN."}, "notes": ["The spectrum is that of independent particles, without local fields or spin–orbit coupling. The free electrons' damping isn't calculated, but taken as 0.1 eV. The transitions between bands are smeared by 0.1 eV, and their lifetimes, which would smooth peaks and dips, are left out.", "A reflectance is a flat surface's at normal incidence, and the colour is that of its mirror reflection in daylight. They and ε are means over polarisations. The film is free-standing and has that mean ε, and the sunlight is AM1.5G. The sphere is far smaller than the wavelength, and a value for a range is a mean over photon energy.", "The lowest plasmon is taken as the first energy at which ε₁ rises through zero with an ε₂ under 2, or under 5 if that zero is sharp. The strongest peak of energy loss can lie far higher. Over 8 eV ε₁ often grazes zero, so the plasmon can be many eV wide, and another zero could have counted. Its energy hasn't been tested against measurement."], "structure": {"cell": {"a": 5.654, "c": 10.418}, "sites": [["Zr", "6l", 0.0098, 0.3342, 0.8712], ["Zr", "6l", 0.3337, 0.0001, 0.3741], ["O", "1a", 0, 0, 0], ["O", "1b", 0, 0, 0.5], ["O", "1c", "1/3", "2/3", 0], ["O", "1f", "2/3", "1/3", 0.5], ["O", "2h", "1/3", "2/3", 0.2575]], "relaxed_in": "r²SCAN", "starting_structure": "a calculated one from the Materials Project"}, "values": {"unscreened_plasma_energy_of_free_electrons_eV": 2.13, "least_unscreened_plasma_energy_over_polarisations_eV": 1.36, "polarisation_of_plasmon_and_onset": "along c", "lowest_plasmon_eV": 14.94, "interband_onset_eV": null, "reflectance_percent": {"450 nm": 50, "550 nm": 52, "633 nm": 54, "650 nm": 54}, "permittivity_at_633_nm": {"ε1": 2.6, "ε2": 23}, "interband_ε2": {"0.5 eV": 33, "0.75 eV": 28, "1 eV": 29, "1.25 eV": 31, "1.5 eV": 23, "2 eV": 22, "3 eV": 13, "5 eV": 8.0}, "colour_CIELAB": {"L*": 77, "a*": 0, "b*": 2, "C*": 2}, "sunlight_absorbed_by_an_opaque_piece_percent": 47, "daylight_through_a_10_nm_film_percent": 23, "width_of_hyperbolic_range_eV": 0.0, "absorption_of_a_small_sphere_in_water_um2_per_um3": {"400 to 700 nm": 15, "700 to 1350 nm": 4.2}, "mean_interband_ε2_from_800_to_2500_nm": 28}, "ground_state": {"method": "r²SCAN", "program": "dft", "energy_above_hull_meV_per_atom": 28, "magnetic_order": "none"}, "notes_on_the_results": {"notes": ["The free electrons' plasma energy is 2.13 eV (1.4 across c and 3.2 along c). The plasmon is given for light polarised along c, where the crystal conducts best. That polarisation's ε₁ first rises through zero at 0.48 eV, but with an ε₂ of 42 that is too damped to count as a plasmon. The lowest zero that is sharp, or has little loss, is the plasmon at 14.94 eV.", "For light polarised along c, the ε₂ of the transitions between bands is already over 1 at 0.3 eV, the lowest energy that is looked at, so no onset is given. A clear window, in which it stays under 1 just above the plasmon, is looked for only where the plasmon lies under 5 eV.", "At 633 nm, by axis, ε is 4.6 + 22i across c and −1.4 + 25i along c. Depending on the polarisation, it reflects 52% across c and 58% along c, a contrast of 6 points.", "The absorption of a small sphere of it in water has no strong, clear peak between 0.5 and 5 eV, but rises to 63 μm² per μm³ by 5 eV. The sphere's plasmon needs ε₁ near −3.5 and a small ε₂.", "From 1.91 eV to 4.29 eV, ε₁ is negative for one polarisation and positive for another, and that is the widest of several such stretches. But to count as hyperbolic it has to be larger in size than ε₂ in both, and no such range is 0.05 eV wide. Within that stretch it comes nearest at 2.33 eV, where ε is 2.7 + 18i across c and −2.8 + 19i along c.", "The remaining notes are on the crystal's structure and ground state.", "The crystal lies 28 meV per atom above another structure of this formula, one from OQMD in space group P-31m."]}, "run_times": {"this_property": ["r²SCAN single point with independent-particle optics (18 atoms, 320 k-points, 147 empty bands, k·p interpolation between the k-points): 83 min on 16 vCPUs (AMD EPYC)."]}}